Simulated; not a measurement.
{"formula": "Tl3In2Br6", "space_group": "C2/m", "property": "optical response and colour of a metal", "method": {"name": "r²SCAN+rVV10", "program": "dft", "known_error": "In our tests on 21 metals, its reflectance near 633 nm missed the measured one by 4 percentage points in the median, but by 19 to 28 in copper, TiN and AuAl₂, and in an earlier test by 38 in VN."}, "notes": ["The spectrum is that of independent particles, without local fields or spin–orbit coupling. The free electrons' damping isn't calculated, but taken as 0.1 eV. The transitions between bands are smeared by 0.1 eV, and their lifetimes, which would smooth peaks and dips, are left out.", "A reflectance is a flat surface's at normal incidence, and the colour is that of its mirror reflection in daylight. They and ε are means over polarisations. The film is free-standing and has that mean ε, and the sunlight is AM1.5G. The sphere is far smaller than the wavelength, and a value for a range is a mean over photon energy.", "The lowest plasmon is taken as the first energy at which ε₁ rises through zero with an ε₂ under 2, or under 5 if that zero is sharp. The strongest peak of energy loss can lie far higher."], "values": {"unscreened_plasma_energy_of_free_electrons_eV": 1.87, "least_unscreened_plasma_energy_over_polarisations_eV": 0.09, "polarisation_of_plasmon_and_onset": "in the direction in which the crystal conducts best", "lowest_plasmon_eV": 0.96, "interband_onset_eV": 2.91, "width_of_clear_window_above_plasmon_eV": 1.95, "reflectance_percent": {"450 nm": 20, "550 nm": 19, "633 nm": 20, "650 nm": 20}, "permittivity_at_633_nm": {"ε1": 6.8, "ε2": 2.0}, "interband_ε2": {"0.5 eV": 0.0, "0.75 eV": 0.0, "1 eV": 0.0, "1.25 eV": 0.0, "1.5 eV": 0.02, "2 eV": 2.3, "3 eV": 2.2, "5 eV": 7.2}, "colour_CIELAB": {"L*": 51, "a*": 3, "b*": -1, "C*": 3}, "sunlight_absorbed_by_an_opaque_piece_percent": 79, "daylight_through_a_10_nm_film_percent": 78, "width_of_hyperbolic_range_eV": 0.6, "absorption_of_a_small_sphere_in_water_um2_per_um3": {"400 to 700 nm": 4.1, "700 to 1350 nm": 0.98}, "mean_interband_ε2_from_800_to_2500_nm": 0.0}, "structure": {"cell": {"a": 21.092, "b": 5.853, "c": 5.793, "beta": 93.54}, "sites": [["Tl", "2a", 0, 0, 0], ["Tl", "4i", 0.2111, 0, 0.8416], ["In", "4i", 0.4276, 0, 0.4813], ["Br", "4i", 0.0881, 0, 0.5126], ["Br", "4i", 0.2932, 0, 0.4071], ["Br", "4i", 0.4082, 0, 0.9663]], "relaxed_in": "r²SCAN+rVV10", "starting_structure": "a calculated one from the Alexandria database"}, "ground_state": {"method": "r²SCAN+rVV10", "program": "dft", "energy_above_hull_meV_per_atom": 51, "magnetic_order": "none"}, "notes_on_the_results": {"notes": ["The free electrons' plasma energy is 1.87 eV (2.3 along c, 2.3 along b and 0.1 perpendicular to the bc plane). The plasmon is given for light polarised in the direction in which the crystal conducts best. With the transitions between bands, the lowest plasmon lies at 0.96 eV, where that polarisation's ε₁ rises through zero and ε₂, with the free electrons' part, is 0.59.", "Up to 8 eV, the mean ε₂ of the transitions between bands has local peaks of 2.5 at 2.1 eV and 7.7 at 4.8 eV. For light polarised in the direction in which the crystal conducts best, the ε₂ of the transitions between bands first reaches 1 at 2.91 eV. It stays under 1 from the plasmon up to 2.91 eV, which is a clear window of 1.95 eV.", "At 633 nm, by axis, ε is 4.9 + 0.15i along b, 5.0 + 0.12i at 4° from c and 10 + 5.8i nearly perpendicular to the bc plane. Depending on the polarisation, the reflectance runs from 14 to 32%, a contrast of 18 points.", "Between 0.5 and 5 eV, a small sphere of it in water absorbs with its most prominent peak at 0.76 eV, where its cross-section for each volume is 45 μm² per μm³ and ε is −3.4 + 1.2i for the polarisation that absorbs most. The sphere's plasmon needs ε₁ near −3.5 and a small ε₂.", "From 0.3 eV, the lowest energy that is looked at, to 0.90 eV the crystal is hyperbolic: ε₁ is negative for one polarisation and positive for another, and in both larger in size than ε₂. The loss matters least at 0.56 eV, where ε is −11 + 2.9i along b and 6.5 + 0.00i perpendicular to the bc plane. Its upper end is set by the negative ε₁, and just beyond it ε is −0.67 + 0.68i along b.", "The remaining notes are on the crystal's structure and ground state.", "The crystal's relaxation began in space group P-1 with 11 atoms in the primitive cell, and ended within 0.03 Å of the higher symmetry of space group C2/m."]}, "run_times": {"this_property": ["r²SCAN+rVV10 single point with independent-particle optics (11 atoms, 192 k-points, 150 bands, k·p interpolation between the k-points): 57 s on 16 vCPUs (Intel Xeon)."]}}